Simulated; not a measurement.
{"series": "one dangling bond's passivants (at H167, a dangling bond on N, backed by two Ga and one Al) in a stack of Al₂O₃ on Al₀.₂₅Ga₀.₇₅N(0001), by the passivant", "what_changes": "the passivant", "about": "These values are gathered from the members' own records, and the series may have further members that aren't given here. A pair of members is compared in the methods that have both. The methods disagree on it if two put it in opposite orders, each by more than any stated margin, and it's otherwise too close to tell if one is within that margin. Signs are counted likewise. A percentage is null where the mean size is within the margin. Agreement between methods doesn't show that they're right.", "quantities": [{"quantity": "the binding energy against the free atoms or radicals, in eV, with the Fermi level at mid-gap in Al₀.₂₅Ga₀.₇₅N", "methods_and_checks": ["Plane-wave PAW DFT, with waves that fade out about a cutoff of 510 eV and end at 561, the one k-point (¼, ¼, ¼) and 0.01 eV of Gaussian smearing. The meta-GGA r²SCAN and the screened hybrid HSE06 each relaxed all the atoms, at a fixed lattice. The learned potential PET-MAD proposed the forms. Each defect is in its lowest held charge, and a group such as OH is whole unless a note says otherwise. A layer's band edges are calculated apart, in the same functional on a k-mesh, and lined up by the potential at its inner atoms. They are the bulk material's, and lack a thin layer's confinement, though a monolayer's are those of the lone sheet. A crystal's have r²SCAN's shift from spin–orbit coupling, which nothing else has, and a glass's lie in the tails of its bands. Against 10 measured activation energies of H₂'s reaction with dangling bonds and of the H's loss, with zero-point terms, HSE06 was 0.35 eV off on average (16% of their size). That missed our marks, but beat predicting no change between like cases. The others' mean misses were: HISS 0.36 eV (17%), r²SCAN 0.39 eV (18%). At the Si and Ge of a channel, its barriers counted from H₂ in the gas were on average 0.33 eV too low (21%), and its energies to free an H atom 0.48 eV too high (18%). Some of the measured barriers count from H₂ dissolved in the oxide, which could move that first error by 0.1 eV (6%) either way. Those are all in Si, SiGe, SiC or SiO₂, and no other material's, passivant's or step's energy was checked. r²SCAN's anharmonic X–H stretches were on average 2.6% from 12 measured ones, some of them on free surfaces. That failed our check, as it did no better between like cases than predicting no change. Against 10 measured levels of dangling bonds at Si and SiC under SiO₂, HSE06 was 0.58 eV off on average (28% of the gap). That failed our check, as it did no better between like cases than predicting no change. On Si its +1/0 levels were on average 0.31 eV too low (28%), and its 0/−1 levels 0.13 eV too high (12%). On SiC those of a C adatom over a second-layer C, which may not be the measured centre, were 2.01 eV too high (62%). On the hollow site, which was tried afterwards, its +1/0 level was 0.43 eV too low (13%), and its 0/−1 level 0.92 eV too high (28%). Against 46 measured levels of main-group defects in bulk crystals, placed in the middle of such stacks' channels, HSE06 gave a value for 43, and was 0.13 eV off on average (7% of the gap). That missed our marks, but beat predicting no change between like cases. Against 24 measured levels of transition metals placed likewise, HSE06 was 0.18 eV off on average (13% of the gap). That passed our check. Against 9 measured levels in insulators, which are less surely assigned, HSE06 gave a value for 7, and was 0.54 eV off on average (8% of the insulator's calculated gap), mostly too low. That missed our marks, but beat predicting no change between like cases. Against 36 measured valence offsets at insulators, HSE06 was 0.73 eV off on average (36% of their size), mostly too low. That missed our marks, but beat predicting no change between like cases. HSE06's isotropic hyperfine couplings were a median of 22% from 9 measured ones. That missed our marks, but beat predicting no change between like cases. For Al₂O₃ on Al₀.₂₅Ga₀.₇₅N(0001), the HSE06 barrier for holes from Al₀.₂₅Ga₀.₇₅N into amorphous Al₂O₃, at its (0001) face, is 0.77 eV (77%) under the median of 2 laboratories' measurements. For Al₂O₃ on Al₀.₂₅Ga₀.₇₅N(0001), the HSE06 barrier for electrons from Al₀.₂₅Ga₀.₇₅N into amorphous Al₂O₃, at its (0001) face, is 0.64 eV (30%) under one laboratory's measurement. On Al₂O₃ on Al₀.₂₅Ga₀.₇₅N(0001): The disorder of so small a cell leaves a built-in field of about 0.6 V/nm in the film, in HSE06, which shifts its levels with depth. The Al₂O₃ has partly ordered, following the crystal, with its O in five planes, so it is no true glass, though its band edges are taken as the glass's."], "members": [{"member": "F", "note": "At mid-gap HSE06 has the charge −1 when bare, and −1 with the passivant. The stack was built round an H atom at this site, so a larger passivant may have less room than one that was there as the insulator grew. In HSE06's charge −1 the passivant has left the defect's own atoms, and bonds to Al22, Al222 and Al280. In HSE06's charge −2 the passivant has left the defect's own atoms, and bonds to Al22, Al222 and Al280. With the passivant: In HSE06's charge −1 and −2 every held start rebonded, so that the defect left the site at which it was made, or spread into the glass. A level to a charge that stayed includes that rearrangement, which needn't be undone when the carrier returns.", "HSE06": 2.56, "HISS": 2.76, "r²SCAN": 2.91}, {"member": "H", "note": "At mid-gap HSE06 has the charge −1 when bare, and 0 with the passivant.", "HSE06": 4.51, "HISS": 4.55, "r²SCAN": 4.35}], "agreement": {"margin": 0.05, "all methods": {"on_each_member's_sign": {"agree": 2, "disagree": 0}, "on_each_pair's_order": {"agree": 1, "disagree": 0}}, "HISS against HSE06": {"on_each_member's_sign": {"agree": 2, "disagree": 0}, "on_each_pair's_order": {"agree": 1, "disagree": 0}, "mean_difference": 0.12, "mean_absolute_difference_as_percent_of_the_mean_size": 3.4, "mean_absolute_difference_in_changes_between_members_as_percent_of_their_mean_size": 8.2}, "r²SCAN against HSE06": {"on_each_member's_sign": {"agree": 2, "disagree": 0}, "on_each_pair's_order": {"agree": 1, "disagree": 0}, "mean_difference": 0.095, "mean_absolute_difference_as_percent_of_the_mean_size": 7.2, "mean_absolute_difference_in_changes_between_members_as_percent_of_their_mean_size": 26.2}}}, {"quantity": "the energy that passivation takes up, in eV, with atoms exchanged with their elements and the Fermi level at mid-gap in Al₀.₂₅Ga₀.₇₅N", "methods_and_checks": ["Plane-wave PAW DFT, with waves that fade out about a cutoff of 510 eV and end at 561, the one k-point (¼, ¼, ¼) and 0.01 eV of Gaussian smearing. The meta-GGA r²SCAN and the screened hybrid HSE06 each relaxed all the atoms, at a fixed lattice. The learned potential PET-MAD proposed the forms. Each defect is in its lowest held charge, and a group such as OH is whole unless a note says otherwise. A layer's band edges are calculated apart, in the same functional on a k-mesh, and lined up by the potential at its inner atoms. They are the bulk material's, and lack a thin layer's confinement, though a monolayer's are those of the lone sheet. A crystal's have r²SCAN's shift from spin–orbit coupling, which nothing else has, and a glass's lie in the tails of its bands. Against 10 measured activation energies of H₂'s reaction with dangling bonds and of the H's loss, with zero-point terms, HSE06 was 0.35 eV off on average (16% of their size). That missed our marks, but beat predicting no change between like cases. The others' mean misses were: HISS 0.36 eV (17%), r²SCAN 0.39 eV (18%). At the Si and Ge of a channel, its barriers counted from H₂ in the gas were on average 0.33 eV too low (21%), and its energies to free an H atom 0.48 eV too high (18%). Some of the measured barriers count from H₂ dissolved in the oxide, which could move that first error by 0.1 eV (6%) either way. Those are all in Si, SiGe, SiC or SiO₂, and no other material's, passivant's or step's energy was checked. r²SCAN's anharmonic X–H stretches were on average 2.6% from 12 measured ones, some of them on free surfaces. That failed our check, as it did no better between like cases than predicting no change. Against 10 measured levels of dangling bonds at Si and SiC under SiO₂, HSE06 was 0.58 eV off on average (28% of the gap). That failed our check, as it did no better between like cases than predicting no change. On Si its +1/0 levels were on average 0.31 eV too low (28%), and its 0/−1 levels 0.13 eV too high (12%). On SiC those of a C adatom over a second-layer C, which may not be the measured centre, were 2.01 eV too high (62%). On the hollow site, which was tried afterwards, its +1/0 level was 0.43 eV too low (13%), and its 0/−1 level 0.92 eV too high (28%). Against 46 measured levels of main-group defects in bulk crystals, placed in the middle of such stacks' channels, HSE06 gave a value for 43, and was 0.13 eV off on average (7% of the gap). That missed our marks, but beat predicting no change between like cases. Against 24 measured levels of transition metals placed likewise, HSE06 was 0.18 eV off on average (13% of the gap). That passed our check. Against 9 measured levels in insulators, which are less surely assigned, HSE06 gave a value for 7, and was 0.54 eV off on average (8% of the insulator's calculated gap), mostly too low. That missed our marks, but beat predicting no change between like cases. Against 36 measured valence offsets at insulators, HSE06 was 0.73 eV off on average (36% of their size), mostly too low. That missed our marks, but beat predicting no change between like cases. HSE06's isotropic hyperfine couplings were a median of 22% from 9 measured ones. That missed our marks, but beat predicting no change between like cases. For Al₂O₃ on Al₀.₂₅Ga₀.₇₅N(0001), the HSE06 barrier for holes from Al₀.₂₅Ga₀.₇₅N into amorphous Al₂O₃, at its (0001) face, is 0.77 eV (77%) under the median of 2 laboratories' measurements. For Al₂O₃ on Al₀.₂₅Ga₀.₇₅N(0001), the HSE06 barrier for electrons from Al₀.₂₅Ga₀.₇₅N into amorphous Al₂O₃, at its (0001) face, is 0.64 eV (30%) under one laboratory's measurement. On Al₂O₃ on Al₀.₂₅Ga₀.₇₅N(0001): The disorder of so small a cell leaves a built-in field of about 0.6 V/nm in the film, in HSE06, which shifts its levels with depth. The Al₂O₃ has partly ordered, following the crystal, with its O in five planes, so it is no true glass, though its band edges are taken as the glass's."], "members": [{"member": "F", "note": "At mid-gap HSE06 has the charge −1 when bare, and −1 with the passivant. The stack was built round an H atom at this site, so a larger passivant may have less room than one that was there as the insulator grew. In HSE06's charge −1 the passivant has left the defect's own atoms, and bonds to Al22, Al222 and Al280. In HSE06's charge −2 the passivant has left the defect's own atoms, and bonds to Al22, Al222 and Al280. With the passivant: In HSE06's charge −1 and −2 every held start rebonded, so that the defect left the site at which it was made, or spread into the glass. A level to a charge that stayed includes that rearrangement, which needn't be undone when the carrier returns.", "HSE06": -1.79, "HISS": -2.11, "r²SCAN": -2.06}, {"member": "H", "note": "At mid-gap HSE06 has the charge −1 when bare, and 0 with the passivant.", "HSE06": -2.25, "HISS": -2.28, "r²SCAN": -2.02}, {"member": "O in place of the N", "note": "At mid-gap HSE06 has the charge −1 when bare, and 0 with the passivant.", "HSE06": -4.3, "HISS": -4.38, "r²SCAN": -4.12}, {"member": "S in place of the N", "note": "At mid-gap HSE06 has the charge −1 when bare, and 0 with the passivant.", "HSE06": -1.58, "HISS": -1.66, "r²SCAN": -1.28}, {"member": "Se in place of the N", "note": "At mid-gap HSE06 has the charge −1 when bare, and 0 with the passivant.", "HSE06": -0.83, "HISS": -0.9, "r²SCAN": -0.49}], "agreement": {"margin": 0.05, "all methods": {"on_each_member's_sign": {"agree": 5, "disagree": 0}, "on_each_pair's_order": {"agree": 9, "disagree": 0, "too_close_to_tell": 1}}, "HISS against HSE06": {"on_each_member's_sign": {"agree": 5, "disagree": 0}, "on_each_pair's_order": {"agree": 10, "disagree": 0}, "mean_difference": -0.116, "mean_absolute_difference_as_percent_of_the_mean_size": 5.4, "mean_absolute_difference_in_changes_between_members_as_percent_of_their_mean_size": 7.8}, "r²SCAN against HSE06": {"on_each_member's_sign": {"agree": 5, "disagree": 0}, "on_each_pair's_order": {"agree": 9, "disagree": 0, "too_close_to_tell": 1}, "mean_difference": 0.156, "mean_absolute_difference_as_percent_of_the_mean_size": 12.3, "mean_absolute_difference_in_changes_between_members_as_percent_of_their_mean_size": 17.6}}}]}